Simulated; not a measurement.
{"formula": "LiYF4", "space_group": "I4_1/a", "property": "the electronic and static permittivities, Born charges and optical vibrations at Γ", "method": {"name": "the dielectric response, starting from the crystal as relaxed in LDA", "program": "our DFT code", "run_in": "LDA", "as_run": ["Our DFT code calculated the response to a field and the vibrations at Γ by perturbation theory in LDA, for the relaxed crystal."], "by_quantity": ["birefringence: LDA, of the electrons alone, at long wavelengths; in size", "refractive index: LDA, of the electrons alone, at long wavelengths"], "in_general": "Perturbation theory gives the electronic permittivity and, except in most magnets, the Born charges. Where it can't take the ground state's functional, another stands in. Harmonic vibrations give the ions' part. Against measurements, r²SCAN's electronic permittivity was typically 5% off (HSE06's 2%), at worst 31% high or 66% low, and the top frequency 3%. Across 120 crystals, r²SCAN's static permittivity was typically 4% off below 20, and 21% above. Our DFT code gives the electrons' response and force constants. A repeat uses VASP. Our own scripts take slopes where runs give only forces or Berry phases, impose symmetry and sum rules, find the modes, and apply Gonze and Lee's formulas."}, "notes": ["Our DFT code calculated the response to a field and the vibrations at Γ by perturbation theory in LDA, for the relaxed crystal."], "structure": {"origin_choice": 2, "cell": {"a": 5.063, "c": 10.541}, "sites": [["Li", "4a", 0, 0.25, 0.125], ["Y", "4b", 0, 0.25, 0.625], ["F", "16f", 0.1631, 0.029, 0.7938]], "relaxed_in": "LDA", "starting_structure": "a measured one from the Crystallography Open Database"}, "values": {"electronic_permittivity": 2.41, "static_permittivity": 7.8, "refractive_index": 1.551, "birefringence": 0.034, "lowest_optical_vibration_at_Γ_in_cm⁻¹": 137, "highest_vibration_at_Γ_without_the_longitudinal_shift_in_cm⁻¹": 500, "highest_vibration_at_Γ_with_the_longitudinal_shift_in_cm⁻¹": 605}, "notes_on_the_results": {"notes": ["Electronic permittivity ε∞, with the ions held: 2.37 in the plane of a and b and 2.48 along c, with a mean of 2.41. Well below the gap and above the vibrations, the mean gives a refractive index of 1.551, and the birefringence is 0.034, with the higher index for a field along c.", "Born charges in e, as means over directions: Li +1.10, Y +3.57, F −1.17 (principal values −1.60, −1.16 and −0.74).", "Static permittivity, with the ions free and the cell held: 7.83 in the plane of a and b and 7.74 along c, with a mean of 7.80. Of the 5.40 that the ions add to the mean, 1.80 comes from the vibration at 137 cm⁻¹ (kinetic energy 89% F), 0.79 from that at 341 cm⁻¹ (75% F and 24% Y) and 0.69 from that at 201 cm⁻¹ (84% F). The polar vibrations' mean frequency, weighted by what each adds and taken over inverse squares, is 199 cm⁻¹.", "Optical vibrations at Γ, without the longitudinal shift, run from 137 to 500 cm⁻¹, and number 33. The lowest one's kinetic energy is 89% F, and the highest one's 68% Li and 32% F. With the field that a long polar wave brings, the highest frequency in any direction is 605 cm⁻¹, and that vibration's kinetic energy is 57% Li and 35% F."]}, "run_times": {"this_calculation": ["Our DFT code, LDA DFPT Γ-point phonons, permittivity and Born charges with their ground state (12 atoms, 75 k-points): 20 s on 16 vCPUs (AMD EPYC)."]}}